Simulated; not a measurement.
{"formula": "LaZn2Sn2", "space_group": "Cmcm", "property": "relaxed structure and formation energy", "method": {"name": "r²SCAN", "program": "dft", "known_error": "On alloys and other crystals with few anions or none in our tests, it missed measured formation enthalpies by 0.05 eV per atom and volumes by 1.5% on average. Its competing phases and elements may have used any of our builds. Put on one zero, their energies agreed within 0.13 meV per atom in nine of ten, but about one magnetic run in fifty ended in another state."}, "notes": ["The values with spin–orbit coupling rest on a further run, with no atom moved. All the others leave it out.", "The hull is built from a list of measured and predicted phases of these elements, in the same method. Most of those were relaxed by a learned potential and then loosely by DFT, which in a few left the potential's cell as it was.", "The states at the Fermi level are averaged over about 0.1 eV.", "A label such as Zn1 counts that element's sites, in the structure's order.", "The formation energy is relative to double hcp La, hcp Zn and grey Sn.", "Our list of phases has no other structure of this formula, so none was compared.", "r²SCAN puts grey tin, the reference for Sn, about 0.1 eV per atom too far below white tin, the metal (against the real difference in Mehl et al., arXiv:2010.07168). So a metal's formation energy can be about 0.1 eV too high for each Sn atom, as our fit to measured intermetallics also finds, with a wide scatter. That changes its energy above the hull only where elemental Sn is a competing phase."], "caution": "Some of these results are doubtful; see the notes after them.", "values": {"formation_energy_eV_per_atom": -0.415, "energy_above_hull_meV_per_atom": 76, "cohesive_energy_eV_per_atom": 3.09, "band_gap_eV": 0.0, "states_at_fermi_level_per_eV_per_atom": 0.3, "unenhanced_sommerfeld_coefficient_mJ_per_K2_per_mol_of_atoms": 0.71, "density_g_per_cm3": 7.17, "volume_Å3_per_atom": 23.49, "magnetic_order": "none", "formation_energy_with_spin_orbit_eV_per_atom": -0.416, "band_gap_with_spin_orbit_eV": 0.0, "states_at_fermi_level_with_spin_orbit_per_eV_per_atom": 0.31, "dimensions_of_bonding": 3, "is_polar": false, "nearest_neighbours_Å": {"Zn–Zn": 2.6, "Zn–Sn": 2.79, "Sn–Sn": 3.15, "La–Sn": 3.26}, "neighbours": {"La": "8 Sn (4 at 3.26 and 4 at 3.44 Å) and 4 Zn (2 at 3.35 and 2 at 3.45 Å)", "Zn1": "8 Zn (2 at 2.65, 2 at 2.73 and 4 at 3.15 Å), 2 Sn at 2.79 Å and 2 La at 3.35 Å [1 more Sn at 3.23 Å]", "Zn2": "8 Zn (2 at 2.60, 2 at 2.65 and 4 at 3.15 Å), 2 Sn at 2.85 Å and 2 La at 3.45 Å", "Sn1": "4 Zn (2 at 2.79 and 2 at 2.85 Å) and 4 La at 3.26 Å [1 more Zn at 3.23 Å]", "Sn2": "4 Sn at 3.15 Å and 4 La at 3.44 Å"}, "lowest_mixture_of_other_formulas": [{"formula": "La2Zn3Sn6", "space_group": "Cmcm", "share_of_atoms": 0.584, "formation_energy_eV_per_atom": -0.445, "structure_is_by_analogy": true}, {"formula": "LaZnSn", "space_group": "P6_3/mmc", "share_of_atoms": 0.245, "formation_energy_eV_per_atom": -0.77, "structure_is_from": "the Materials Project"}, {"formula": "LaZn13", "space_group": "Fm-3c", "share_of_atoms": 0.171, "formation_energy_eV_per_atom": -0.249, "structure_is_from": "the Materials Project"}], "energy_above_that_mixture_meV_per_atom": 76}, "structure": {"cell": {"a": 4.438, "b": 23.634, "c": 4.478}, "sites": [["La", "4c", 0, 0.1394, 0.25], ["Zn", "4c", 0, 0.533, 0.25], ["Zn", "4c", 0, 0.9718, 0.25], ["Sn", "4c", 0, 0.3964, 0.25], ["Sn", "4c", 0, 0.7504, 0.25]], "relaxed_in": "r²SCAN", "before_relaxation": {"source": "a guess, made by putting other elements into a known structure and scaling its cell", "space_group": "Cmcm", "cell": {"a": 4.37, "b": 23.895, "c": 4.412}, "sites": [["La", "4c", 0, 0.1482, 0.25], ["Zn", "4c", 0, 0.5434, 0.25], ["Zn", "4c", 0, 0.9593, 0.25], ["Sn", "4c", 0, 0.3721, 0.25], ["Sn", "4c", 0, 0.7508, 0.25]]}}, "notes_on_the_results": {"notes": ["DFT reaches this structure both by itself and after a learned potential has taken the relaxation's first steps. No distortion of lower symmetry was looked for, except any that an order of spins or orbitals brings, so the crystal may be unstable against one.", "The crystal's relaxation moved far from the starting structure.", "No lower state came from starting with parallel or opposed spins."]}, "run_times": {"relaxation_and_ground_state": ["The learned potential PET-MAD, first guess at the structure, which DFT may not use (10 atoms): 12 s on 4 vCPUs (AMD EPYC).", "r²SCAN single point, 9 runs (10 atoms): from 15 s (40 k-points, spin-polarised) to 51 s (432 k-points) on 4 vCPUs, summing to 3.8 min.", "r²SCAN single point, 4 runs (20 atoms, spin-polarised, light settings): from 19 s (80 k-points) to 27 s (120 k-points) on 16 vCPUs (Intel Xeon), summing to 89 s.", "r²SCAN relaxation (10 atoms, 243 k-points, 6 steps): 17 s on 16 vCPUs (Intel Xeon).", "r²SCAN relaxation (10 atoms, 72 k-points, 6 steps): 33 s on 4 vCPUs (Intel Xeon).", "r²SCAN single point with band energies (10 atoms, 243 k-points, bands at 177 k-points): 14 s on 16 vCPUs (Intel Xeon).", "r²SCAN single point with density of states (10 atoms, 100 k-points, 800-point k-mesh for the density of states): 8 s on 16 vCPUs (AMD EPYC).", "r²SCAN+SOC single point with density of states (10 atoms, 100 k-points, 800-point k-mesh for the density of states): 56 s on 16 vCPUs (Intel Xeon).", "Together these used 67 vCPU-minutes."]}}